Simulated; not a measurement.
{"formula": "EuZn13", "space_group": "Fm-3c", "property": "magnetic moments under pressure", "method": {"name": "r²SCAN, from cells of slightly less and more volume with the shape and atoms relaxed, at 0 K", "program": "dft", "known_error": "In our tests of r²SCAN on three strongly magnetic metals, the net moment's fall with pressure was within 12% of the measured one in two of them, but three times too small in YFe₂, and in 29 crystals whose d ln m/d ln V was 1 or more, another meta-GGA found no magnetic order in half, and typically differed by a factor of two in the rest."}, "notes": ["The remaining notes are on the crystal's structure and ground state.", "r²SCAN puts Eu's filled 4f levels too high, which narrows the gap of a compound of divalent Eu or closes it, and its volume can be 5% too small.", "r²SCAN can choose the wrong magnetic order in a metal."], "structure": {"cell": {"a": 12.045}, "sites": [["Eu", "8a", 0.25, 0.25, 0.25], ["Zn", "8b", 0, 0, 0], ["Zn", "96i", 0, 0.1202, 0.1793]], "relaxed_in": "r²SCAN", "starting_structure": "a measured one from the Crystallography Open Database"}, "values": {"log_moment_slope_with_log_volume": 0.01, "hydrostatic_bulk_modulus_GPa": 87.2}, "ground_state": {"method": "r²SCAN", "program": "dft", "energy_above_hull_meV_per_atom": 1, "magnetic_order": "ferromagnetic"}, "notes_on_the_results": {"notes": ["With 2% less and more volume (steps of 0.02 in ln V), and the shape and atoms relaxed, in the same magnetic order, the pressure changes by +1.83 and −1.66 GPa, which is a bulk modulus of 87.2 GPa.", "The integral of the spin density's size, which is 0.52 μB per atom, changes by −0.02% when squeezed and by +0.01% when stretched, so d ln m/d ln V is 0.01. The net moment changes by −0.005 and +0.004 μB per formula unit."]}, "run_times": {"this_property": ["r²SCAN relaxation in a fixed cell, 3 runs (28 atoms, 6×6×6 k-mesh, spin-polarised): from 28 s (2 steps) to 37 s (3 steps) on 16 vCPUs (AMD EPYC), summing to 94 s."]}}